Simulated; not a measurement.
{"formula": "La3YSc4O12", "space_group": "Pm", "property": "band gap under pressure", "method": {"name": "r²SCAN, from cells of slightly less and more volume with the shape and atoms relaxed, at 0 K", "program": "dft", "known_error": "In our tests of r²SCAN on nine mostly stiff crystals without moments, the gap's dE/d ln V was on average 1.0 eV from the measured one and its dE/dP 7 meV per GPa, though a soft crystal's error per GPa can be many times that."}, "notes": ["The remaining notes are on the crystal's structure and ground state.", "The gap in r²SCAN is typically 20 to 30% too narrow, by our tests."], "structure": {"cell": {"a": 5.615, "b": 8.053, "c": 5.783, "beta": 90.09}, "sites": [["La", "1a", 0, 0, 0], ["La", "1a", 0.4758, 0, 0.4926], ["La", "1b", 0.4996, 0.5, 0.5888], ["Y", "1b", 0.9705, 0.5, 0.101], ["Sc", "2c", 0.4875, 0.2546, 0.0416], ["Sc", "2c", 0.9912, 0.2534, 0.5444], ["O", "1a", 0.5857, 0, 0.07], ["O", "1a", 0.8922, 0, 0.5778], ["O", "1b", 0.0897, 0.5, 0.4876], ["O", "1b", 0.3607, 0.5, 0.008], ["O", "2c", 0.1942, 0.1965, 0.2468], ["O", "2c", 0.2945, 0.2012, 0.7395], ["O", "2c", 0.6984, 0.308, 0.3333], ["O", "2c", 0.7962, 0.3144, 0.8484]], "relaxed_in": "r²SCAN", "starting_structure": "a calculated one from the Materials Project"}, "values": {"gap_slope_with_pressure_meV_per_GPa": 11.0, "gap_slope_with_log_volume_eV": -1.86, "least_direct_gap_slope_with_log_volume_eV": -1.86, "hydrostatic_bulk_modulus_GPa": 169}, "ground_state": {"method": "r²SCAN", "program": "dft", "energy_above_hull_meV_per_atom": 13, "band_gap_eV": 4.6, "magnetic_order": "none"}, "notes_on_the_results": {"notes": ["With 2% less and more volume (steps of 0.02 in ln V), and the shape and atoms relaxed, the pressure changes by +3.53 and −3.24 GPa, which is a bulk modulus of 169 GPa. Each 1% of volume changes a by 0.28%, b by 0.39% and c by 0.33%, and the angles too.", "The r²SCAN gap changes by +36 meV when squeezed and by −38 meV when stretched, so dE/d ln V is −1.86 eV and dE/dP is 11.0 meV per GPa.", "The gap stays direct, so the least direct gap has nearly the same slope."]}, "run_times": {"this_property": ["r²SCAN relaxation in a fixed cell, 7 runs (20 atoms, 150 k-points): from 26 s (3 steps) to 36 s (4 steps) on 16 vCPUs (AMD EPYC), summing to 3.7 min.", "r²SCAN single point with band energies, 3 runs (20 atoms, 36 k-points, bands at 59 k-points): 12 to 16 s each on 16 vCPUs (AMD EPYC), summing to 43 s.", "Together these used 71 vCPU-minutes."]}}